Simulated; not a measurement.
{"material": "amorphous B₆₅Al₃₅ oxide", "nominal_atomic_percent": {"Al": 14.0, "B": 26.0, "O": 60.0}, "how_its_cells_were_made": "The learned potential PET-MAD-S 1.6 cooled 6 melts of about 100 atoms (starting temperature 3100 to 3500 K) at 87 to 97 K/ps, with its pressure corrected to DFT's, to 45% of their starting temperature, and then to 300 K in a few ps. VASP, in r²SCAN+rVV10 without spin, then relaxed each glass's atoms and volume at 0 K. Springs kept the hot anions from pairing. So fast a quench leaves more disorder than a real glass has, and the composition may really crystallise or unmix.", "cells": 6, "density": {"method": "The volume that VASP's r²SCAN+rVV10 gave after the learned potential's quench.", "known_error": "It was 4% from the measured density (root mean square) in 45 oxide glasses and dense films.", "g_per_cm3": 2.22}, "thermal_conductivity": {"method": "Calculated by the harmonic theory of Allen and Feldman, in r²SCAN+rVV10 without spin, by our plane-wave PAW DFT code. That relaxed each cell's atoms again at its volume, to 0.003 eV/Å, and found its force constants by perturbation theory, at 500 eV and Γ. They were interpolated to 4×4×4 wavevectors, with the long-ranged forces of the Born charges. A mode's diffusivity sums its couplings to the others by the heat flux, and we gave that sum's delta function a Gaussian's standard deviation of 1.8 to 1.9 meV, which is four spacings of the lower half of the modes. The modes have Bose–Einstein statistics, and the structure is frozen at every temperature. Anharmonicity, the long free paths of sound waves, any electrons' heat and a film's interfaces are left out.", "known_error": "It usually reads low, and it failed its check on films. For about 55 bulk oxide glasses at room temperature, it gave a median 0.8 of the measured value, and 0.65 to 1.1 for eight in ten. About a quarter of those were measured as diffusivities, which we multiplied by our own heat capacities. For 19 oxide and nitride films the median was 0.8 too, but that range was 0.5 to 1.6, and it predicted the changes between one laboratory's films no better than assuming none. In–Zn and In–Ga–Zn oxides read 0.45 to 0.75, and no oxide of Hf or Zr could be checked. Other temperatures are nearly unchecked, and the cold values can be much lower still, as Si₃N₄'s was at 100 K.", "numerical_tests": "In tests on three to fourteen oxide cells each, other k-points, a higher cutoff or HSE06 moved the value at 300 K by under 2%. Twice the atoms moved Al₂O₃'s by 2%, and SiO₂'s by −1 ± 8%. VASP's force constants, with our own sum, agreed within 3% in two cells.", "at_300_k_w_per_m_k": 0.732, "its_standard_error_over_the_cells": 0.03, "by_cell_at_300_k_w_per_m_k": {"1": 0.663, "2": 0.657, "3": 0.774, "4": 0.728, "5": 0.811, "6": 0.761}, "thermal_diffusivity_at_300_k_mm2_per_s": 0.386, "by_temperature_w_per_m_k": {"100 K": 0.342, "150 K": 0.479, "200 K": 0.585, "250 K": 0.667, "300 K": 0.732, "400 K": 0.827, "500 K": 0.892, "600 K": 0.938}}, "minimum_thermal_conductivity": {"method": "Cahill and Pohl's formula, for comparison, with the speeds of sound from Voigt's averages of VASP's r²SCAN+rVV10 elastic constants. For those a learned potential proposed how the ions follow a strain.", "known_error": "For about 75 oxides and nitrides, the value at 300 K was a median 1.0 times the measured one, and 0.7 to 1.6 for eight in ten. Such cells' Young's moduli average about a fifth under the measured ones, so the speeds are probably a tenth low.", "longitudinal_and_transverse_speeds_km_per_s": [5.56, 3.18], "at_300_k_w_per_m_k": 1.1, "at_high_temperature_w_per_m_k": 1.3}, "thermodynamics": {"method": "Our harmonic sums over the same r²SCAN+rVV10 modes of our DFT code, at constant volume.", "known_error": "They weren't checked against measurements. They leave out anharmonicity, expansion, the glass transition and the configurational entropy.", "heat_capacity_j_per_g_k": {"100 K": 0.304, "150 K": 0.467, "200 K": 0.614, "250 K": 0.742, "300 K": 0.851, "400 K": 1.02, "500 K": 1.15, "600 K": 1.23}, "vibrational_entropy_at_300_k_j_per_k_and_mole_of_atoms": 13.1, "zero_point_energy_mev_per_atom": 117.0}, "vibrations": {"method": "Our sums over the same harmonic r²SCAN+rVV10 modes and Allen–Feldman diffusivities of our DFT code, with the cells pooled. A participation ratio is 1 where all atoms share a mode's energy equally.", "known_error": "They weren't checked against measurements. In four cells of various glasses, VASP's wavenumbers agreed within about 5 cm⁻¹ (root mean square). So small a cell describes the lowest band poorly, and overstates a localised mode's participation ratio.", "columns": ["per cent of the modes", "their mean diffusivity in mm²/s", "per cent of the conductivity at 300 K", "their mean participation ratio at Γ", "per cent of the infrared intensity at Γ, by the Born charges of every cell"], "by_wavenumber_per_cm": {"0 to 100": [5.8, 0.668, 17.9, 0.39, 0.1], "100 to 200": [11.7, 0.48, 25.2, 0.38, 0.5], "200 to 300": [10.5, 0.417, 18.2, 0.39, 1.5], "300 to 400": [9.0, 0.369, 12.4, 0.38, 2.2], "400 to 500": [7.8, 0.344, 8.7, 0.37, 3.6], "500 to 600": [7.9, 0.284, 6.1, 0.36, 4.4], "600 to 700": [10.8, 0.219, 5.2, 0.3, 7.8], "700 to 800": [7.9, 0.228, 3.2, 0.31, 7.4], "800 to 900": [4.5, 0.174, 1.1, 0.22, 4.6], "900 to 1000": [3.7, 0.154, 0.6, 0.2, 4.2], "1000 to 1100": [3.2, 0.098, 0.3, 0.17, 4.1], "1100 to 1200": [2.2, 0.107, 0.1, 0.1, 8.5], "1200 to 1300": [4.1, 0.206, 0.3, 0.14, 14.3], "1300 to 1400": [3.6, 0.216, 0.2, 0.14, 13.2], "1400 to 1500": [4.1, 0.294, 0.3, 0.13, 16.1], "1500 to 1600": [2.9, 0.288, 0.1, 0.11, 6.3], "1600 to 1700": [0.4, 0.16, 0.0, 0.04, 1.2]}}, "dielectric_response": {"method": "Perturbation theory in r²SCAN+rVV10 by our DFT code, on a shifted 2×2×2 mesh, with the ions' part from the harmonic modes at Γ. One soft mode can dominate that part in a cell, so these are medians over every cell.", "known_error": "These weren't themselves checked against measurements. In 356 oxide cells both constants were a median 2% above those of a method in VASP, whose static constant erred by about 25% against measured oxides. That one was 1.6 to 1.8 times too high for five of nine films with much La or Zr, and only 0.4 to 0.6 of the four highest measured constants, those of Nb₂O₅, SrTa₂O₆, LaLuO₃ and a bismuth borate.", "electronic_dielectric_constant": 2.32, "static_dielectric_constant": 4.66, "mean_born_charges_e": {"Al": 2.76, "B": 2.2, "O": -1.59}}, "run_times": ["r²SCAN+rVV10 relaxation, perturbation theory with a field and Allen–Feldman sums in our DFT code, 6 runs (100 atoms): 333 to 386 s each on 16 vCPUs (AMD EPYC)."]}